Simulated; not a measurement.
{"formula": "Sr4Nb2O9", "space_group": "P1", "property": "band gap", "method": {"name": "HSE06, without phonons or spin–orbit coupling, but for the values that name the coupling", "program": "dft"}, "notes": ["Coordinates of k are in the reciprocal axes of the conventional cell."], "caution": "The crystal's structure or ground state is in some doubt; see the notes after the results.", "structure": {"cell": {"a": 5.977, "b": 6.058, "c": 15.196, "alpha": 94.51, "beta": 93.47, "gamma": 117.42}, "sites": [["Sr", "1a", 0, 0, 0], ["Sr", "1a", -0.0051, 0.0394, 0.5217], ["Sr", "1a", 0.2112, 0.5609, 0.7383], ["Sr", "1a", 0.3313, 0.6121, 0.1759], ["Sr", "1a", 0.6115, 0.3361, 0.8935], ["Sr", "1a", 0.6446, 0.2631, 0.1214], ["Sr", "1a", 0.7285, 0.3522, 0.371], ["Sr", "1a", 0.8878, 0.9057, 0.7697], ["Nb", "1a", 0.0441, -0.0316, 0.2615], ["Nb", "1a", 0.2585, 0.5906, 0.9561], ["Nb", "1a", 0.3401, 0.711, 0.4508], ["Nb", "1a", 0.5269, 0.1444, 0.6616], ["O", "1a", -0.0167, 0.1461, 0.1767], ["O", "1a", -0.0676, 0.3776, 0.011], ["O", "1a", -0.0006, 0.1155, 0.3638], ["O", "1a", 0.0607, 0.6934, 0.8742], ["O", "1a", 0.0921, 0.4877, 0.5076], ["O", "1a", 0.1665, 0.6853, 0.3416], ["O", "1a", 0.1566, 0.2788, 0.8658], ["O", "1a", 0.176, 0.9099, 0.6453], ["O", "1a", 0.3897, 0.0661, 0.2485], ["O", "1a", 0.3318, 0.858, 0.0517], ["O", "1a", 0.47, 0.0434, 0.5088], ["O", "1a", 0.4084, 0.4232, 0.0374], ["O", "1a", 0.5412, 0.0208, 0.7686], ["O", "1a", 0.5601, 0.4585, 0.6984], ["O", "1a", 0.5762, 0.7403, 0.9034], ["O", "1a", 0.6138, 0.6477, 0.447], ["O", "1a", 0.7682, 0.6444, 0.2291], ["O", "1a", 0.8542, 0.1709, 0.6493]], "relaxed_in": "r²SCAN", "starting_structure": "a calculated one from the Materials Project"}, "values": {"band_gap_eV": 4.59, "gap_type": "direct", "valence_top_at": "Γ", "conduction_bottom_at": "Γ", "least_direct_gap_eV": 4.59, "band_gap_with_spin_orbit_eV": 4.59}, "ground_state": {"method": "r²SCAN", "program": "dft", "energy_above_hull_meV_per_atom": 87, "band_gap_eV": 3.66, "magnetic_order": "none"}, "notes_on_the_results": {"notes": ["The valence bands are as high at the zone-boundary point k = (0, 0, 0.5), to within 0.01 eV.", "Spin–orbit coupling doesn't change the gap in r²SCAN on this structure, and so is taken not to change HSE06's.", "The remaining notes are on the crystal's structure and ground state.", "The crystal's relaxation moved far from the starting structure.", "The crystal lies 87 meV per atom above another structure of this formula, one from the Materials Project in space group P6_3/m."], "on_the_method": {"known_error": "In our tests on 35 oxides of early transition metals to which it gave over 4 eV, HSE06's gap was always wider than the measured one, mostly an edge of absorption, by 1.0 eV on average."}}, "run_times": {"this_property": ["HSE06 single point with band energies (30 atoms, 12 k-points, bands at 9 k-points): 68 s on 16 vCPUs (AMD EPYC).", "r²SCAN+SOC single point with band energies (30 atoms, 24 k-points, with a search for the band edges over many further k-points): 2.8 min on 16 vCPUs (AMD EPYC).", "Together these used 62 vCPU-minutes.", "Of these, the runs added for a study of the band edges with spin–orbit coupling (methods run: r²SCAN+SOC) used 44 vCPU-minutes.", "A calculation may also rest on runs that weren't added for it."]}}